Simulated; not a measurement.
{"material": "amorphous Si₅₁Al₂₈P₂₁ oxide", "family": "silicate glasses and oxynitrides", "design": {"base": "Si", "second": "Al", "second_percent": 28, "third": "P", "third_percent": 21, "fourth": null, "fourth_percent": 0, "nitrogen": 0}, "nominal_atomic_percent": {"Al": 9.44, "O": 66.27, "P": 7.08, "Si": 17.2}, "method": "One cell of this glass, which learned potentials quenched from the melt and DFT then relaxed. One cell's values scatter about the glass's. Springs kept the hot anions from pairing. So fast a quench leaves more disorder than a real glass has, and the composition may really crystallise or unmix. VASP then calculated the cells in r²SCAN+rVV10 at one k-point, without spin. A cell counts as relaxed if no force is over 0.15 eV/Å. A learned potential proposes how the ions follow a strain or a field, and directions in which it slides are pinned. That can leave one cell's modulus a fifth too high. The moduli are Voigt's averages, an upper bound. Neighbours are counted within 1.32 times the cation's usual distance to its three nearest anions, and their means are over the cations. The mean bond length averages each kind of bond's median. The formation energy is from the elements' crystals and molecules, whose runs had their own cutoff and k-meshes, with no correction. The electrons' responses are plain r²SCAN's. The spectrum is of independent electrons on a finer mesh, with the empty bands raised by HSE06's shift. Tauc's line is fitted where α is 30,000 to 200,000 per cm, and no gap is given where it ends well below the cells' lowest transitions. The index is at 633 nm, from ε∞ in a finite field, with that spectrum's dispersion.", "check_against_measurements": {"summary": "Against measurements on dense films and bulk glasses of oxides and oxynitrides, this method's mean error, and its root-mean-square error in a change, were: density 1% low and 5% (45 cases); Young's modulus 18% low and 21% (29 cases); index 1% high and 3% (34 cases); dielectric constant κ 3% low and 37% (76 cases); Tauc gap 13% low and 23% (31 cases, and 1 with no value). Over amorphous materials of all sorts, they were 1% high and 2% for 50 bond lengths, and 1% high and 13% for 53 coordination numbers. No formation energy or thermal conductivity was compared.", "properties": {"density": {"bar": "met", "least_change_taken_as_resolved": "12%"}, "Young's modulus": {"bar": "missed, with an error in a change of 21% (23% among films), against a bar of 11% and 64% for predicting no change", "least_change_taken_as_resolved": "26%"}, "refractive index": {"bar": "missed, with an error in a change of 4.1% among films, against a bar of 3.5% and 19% for predicting no change", "least_change_taken_as_resolved": "7%"}, "dielectric constant κ": {"bar": "missed, with an error in a change of 37% (45% among films), against a bar of 15% and 90% for predicting no change", "least_change_taken_as_resolved": "57%"}, "Tauc gap": {"bar": "missed, with an error in a change of 23%, against a bar of 9% and 39% for predicting no change", "least_change_taken_as_resolved": "26%"}, "mean bond length": {"bar": "missed, with an error in a change of 2.7% among films, against a bar of 2% and 22% for predicting no change", "least_change_taken_as_resolved": "4%"}, "mean coordination number": {"bar": "missed, with an error in a change of 13% (15% among films), against a bar of 10% and 69% for predicting no change", "least_change_taken_as_resolved": "17%"}}}, "atoms_in_the_cell": {"Al": 11, "O": 68, "P": 7, "Si": 17}, "density_g_per_cm3": 2.351, "youngs_modulus_gpa": 62.46, "mean_coordination": 4.029, "mean_bond_length_angstrom": 1.64, "formation_energy_ev_per_atom": -2.908, "bulk_modulus_gpa": 40.04, "shear_modulus_gpa": 25.185, "failures": [], "structure_from_the_learned_potential": {"cubic_cell_side_angstrom": 11.377, "positions_angstrom": {"Al": [[11.176, 0.812, 8.371], [6.285, 4.947, 11.2], [2.144, 6.1, 5.229], [8.958, 8.011, 5.057], [7.771, 7.607, 11.16], [7.642, 2.777, 9.213], [5.443, 0.337, 0.088], [3.041, 3.737, 10.058], [7.938, 9.395, 2.422], [9.416, 5.083, 0.564], [4.386, 8.81, 8.65]], "O": [[2.335, 10.046, 6.045], [11.213, 2.395, 9.067], [3.185, 10.035, 8.364], [5.069, 6.281, 11.131], [6.312, 2.07, 5.653], [6.217, 2.056, 8.438], [2.64, 7.71, 4.876], [3.756, 2.508, 5.194], [0.425, 6.124, 4.97], [9.689, 1.964, 2.996], [1.442, 0.336, 7.685], [1.371, 3.589, 10.561], [11.239, 8.802, 1.689], [8.073, 3.543, 4.434], [8.99, 4.342, 2.032], [6.331, 8.216, 0.592], [7.211, 0.075, 11.339], [10.517, 4.581, 6.524], [11.191, 4.858, 8.99], [9.252, 6.35, 7.992], [4.07, 3.74, 0.008], [11.351, 0.086, 2.115], [2.939, 5.337, 9.309], [8.204, 8.173, 3.569], [3.961, 7.998, 1.35], [5.239, 1.665, 1.101], [2.94, 4.91, 4.351], [6.307, 10.008, 2.869], [5.523, 4.311, 4.503], [2.248, 5.692, 6.937], [10.194, 0.361, 7.003], [6.938, 4.355, 6.723], [9.682, 9.415, 8.14], [7.784, 8.069, 6.647], [7.804, 10.607, 6.604], [5.864, 9.337, 7.976], [9.462, 1.031, 0.523], [9.9, 9.381, 5.566], [8.619, 1.142, 9.478], [6.112, 4.193, 1.36], [6.406, 4.326, 9.449], [4.568, 4.998, 7.492], [3.941, 3.249, 2.649], [10.295, 3.804, 11.027], [7.961, 8.08, 9.532], [3.76, 9.629, 3.514], [5.77, 9.245, 5.366], [8.825, 8.586, 0.819], [10.414, 6.504, 0.595], [3.729, 2.57, 8.897], [7.879, 5.823, 11.282], [11.142, 11.024, 9.667], [9.371, 6.293, 5.132], [7.61, 2.581, 11.026], [4.821, 0.488, 9.77], [0.866, 9.259, 8.045], [4.864, 0.178, 4.691], [10.885, 8.518, 10.396], [4.476, 0.888, 7.228], [6.551, 6.511, 8.152], [8.853, 3.748, 8.447], [10.511, 4.213, 4.114], [2.112, 10.005, 1.468], [4.577, 10.482, 0.905], [8.858, 10.84, 2.559], [4.421, 8.551, 10.36], [1.116, 9.724, 3.799], [3.766, 7.325, 7.982]], "P": [[11.362, 3.623, 9.956], [3.343, 5.871, 7.958], [4.812, 1.516, 8.642], [8.236, 1.156, 10.962], [4.943, 7.734, 0.145], [10.54, 5.332, 5.165], [1.94, 10.294, 7.56]], "Si": [[6.728, 3.593, 5.293], [10.4, 8.088, 0.526], [9.869, 4.862, 8.003], [10.943, 9.541, 9.15], [6.73, 9.41, 6.665], [9.239, 3.482, 3.317], [0.7, 10.04, 2.258], [4.837, 1.428, 5.7], [2.382, 9.227, 4.63], [4.855, 3.187, 1.314], [9.444, 10.348, 6.777], [5.353, 10.151, 4.097], [6.132, 4.988, 7.966], [7.963, 7.302, 8.155], [4.012, 3.775, 4.156], [9.806, 0.625, 2.101], [3.624, 9.585, 1.732]]}}, "structure_relaxed_by_dft": {"cubic_cell_side_angstrom": 11.366, "positions_angstrom": {"Al": [[11.174, 0.821, 8.354], [6.278, 4.929, 11.189], [2.131, 6.098, 5.228], [8.93, 8.002, 5.053], [7.77, 7.592, 11.157], [7.632, 2.779, 9.199], [5.447, 0.323, 0.082], [3.044, 3.72, 10.048], [7.926, 9.389, 2.413], [9.404, 5.069, 0.552], [4.379, 8.803, 8.65]], "O": [[2.344, 10.035, 6.05], [11.185, 2.405, 9.045], [3.174, 10.022, 8.371], [5.062, 6.257, 11.137], [6.296, 2.06, 5.643], [6.211, 2.057, 8.426], [2.632, 7.705, 4.872], [3.736, 2.508, 5.212], [0.414, 6.123, 4.981], [9.689, 1.964, 2.993], [1.45, 0.342, 7.678], [1.372, 3.568, 10.536], [11.229, 8.785, 1.699], [8.058, 3.534, 4.421], [8.981, 4.337, 2.023], [6.328, 8.186, 0.605], [7.211, 0.068, 11.309], [10.492, 4.58, 6.518], [11.19, 4.862, 8.986], [9.272, 6.381, 7.988], [4.055, 3.712, 0.021], [11.344, 0.089, 2.089], [2.958, 5.312, 9.293], [8.181, 8.174, 3.565], [3.956, 7.979, 1.345], [5.249, 1.647, 1.103], [2.919, 4.903, 4.349], [6.299, 10.013, 2.853], [5.505, 4.305, 4.509], [2.249, 5.693, 6.933], [10.189, 0.365, 6.993], [6.941, 4.343, 6.716], [9.658, 9.409, 8.13], [7.774, 8.07, 6.64], [7.792, 10.607, 6.586], [5.853, 9.335, 7.97], [9.448, 1.037, 0.516], [9.89, 9.362, 5.558], [8.616, 1.15, 9.461], [6.108, 4.175, 1.361], [6.381, 4.319, 9.441], [4.573, 5.007, 7.467], [3.942, 3.221, 2.662], [10.293, 3.799, 11.013], [7.947, 8.086, 9.536], [3.757, 9.613, 3.503], [5.762, 9.239, 5.355], [8.819, 8.581, 0.823], [10.396, 6.494, 0.589], [3.734, 2.559, 8.888], [7.871, 5.809, 11.257], [11.125, 11.023, 9.65], [9.346, 6.285, 5.126], [7.598, 2.577, 11.012], [4.826, 0.48, 9.758], [0.856, 9.261, 8.025], [4.835, 0.174, 4.681], [10.879, 8.514, 10.386], [4.475, 0.874, 7.227], [6.565, 6.507, 8.145], [8.834, 3.785, 8.464], [10.491, 4.221, 4.113], [2.11, 9.985, 1.459], [4.577, 10.454, 0.891], [8.847, 10.832, 2.547], [4.437, 8.523, 10.351], [1.118, 9.734, 3.8], [3.764, 7.316, 7.989]], "P": [[11.353, 3.618, 9.94], [3.348, 5.865, 7.947], [4.814, 1.507, 8.633], [8.229, 1.156, 10.942], [4.945, 7.71, 0.151], [10.517, 5.335, 5.163], [1.941, 10.288, 7.557]], "Si": [[6.718, 3.585, 5.286], [10.392, 8.082, 0.526], [9.863, 4.882, 8.001], [10.925, 9.536, 9.136], [6.717, 9.41, 6.657], [9.229, 3.479, 3.311], [0.701, 10.031, 2.254], [4.819, 1.42, 5.697], [2.38, 9.224, 4.629], [4.852, 3.165, 1.322], [9.432, 10.344, 6.76], [5.345, 10.142, 4.084], [6.136, 4.987, 7.956], [7.967, 7.318, 8.151], [3.993, 3.767, 4.164], [9.799, 0.628, 2.091], [3.621, 9.567, 1.726]]}}, "run_times": ["melt and quench on the learned potential PET-MAD-S 1.6 (with VASP's single points, to correct its pressure), 6 runs (98 to 103 atoms): 3,408 to 11,735 s each on 4 vCPUs (AMD EPYC, Intel Xeon).", "r²SCAN+rVV10 relaxation in VASP, 6 runs (98 to 103 atoms): 200 to 334 s each on 16 vCPUs (AMD EPYC, Intel Xeon).", "r²SCAN response to a field in VASP, 4 runs (98 atoms): 1,182 to 1,738 s each on 16 vCPUs (AMD EPYC).", "r²SCAN+rVV10 force constants in VASP, 4 runs (98 atoms): 383 to 642 s each on 16 vCPUs (AMD EPYC, Intel Xeon).", "r²SCAN+rVV10 elastic constants in VASP, 6 runs (98 to 103 atoms): 788 to 1,083 s each on 16 vCPUs (AMD EPYC, Intel Xeon).", "HSE06 levels in VASP, 4 runs (98 atoms): 112 to 243 s each on 16 vCPUs (AMD EPYC).", "r²SCAN optical spectrum in VASP, 4 runs (98 atoms): 365 to 950 s each on 16 vCPUs (AMD EPYC).", "r²SCAN response to a field in VASP (again, by damped steps, as the Born charges had missed their sum rule) (98 atoms): 2,450 s on 16 vCPUs (AMD EPYC)."]}